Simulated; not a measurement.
{"material": "Cu(001) on HfSiO₄(101) (zircon structure)", "family": "metal films on oxides and halides", "design": {"metal": "Cu(001)", "substrate": "HfSiO4(101)"}, "interface": "Cu(001) on HfSiO₄(101) (zircon structure)", "metal_structure": "fcc", "model": "A clean film on a clean face, at 0 K. It is strained to a common cell with at least six of its atoms to a layer, and never to a smaller one or a multiple of that, even where the two lattices match, so it usually meets the face at many different sites. The work of adhesion is the work to part them, or twice the metal's surface energy if that is less. The contact angle follows from it by the Young–Dupré equation.", "method": "r²SCAN+rVV10 with PAW at 450 eV, in the DFT code. The learned potential PET-MAD searched for the face's reconstruction and the film's placing, and DFT relaxed the lowest that it found, with the ceramic's lower half held and the film's outer layers rigid. There is no dipole correction. Each material's crystal and surface energy, and an insulator's band edges, were calculated once beforehand, and aren't among this design's timed runs.", "check_against_measurements": {"summary": "The work of adhesion was compared with published wetting, mostly read at second hand (Harding 1970, Ogino 1973, Li 1992, Gladkikh 2015, and others). Nearly all is of liquid drops, whose works were divided by 0.78, the median ratio of the liquids' measured tensions to the calculated surface energies. On 46 pairs, changes were 0.73 J/m² off, against 0.84 for predicting none, but changes of substrate alone were no better than predicting none, and Fe, Co and Ni on silica came out about 1 J/m² too low. So the least change is supported only for a change of metal. A single contact angle, fitted to all pairs, does better, at 0.60. Pairs that reacted in the laboratory were left out, though some are allowed here, such as Ti on MgO. The angle was not scored, and the height and the barrier are unchecked. Three pairs that were found later, on Y₂O₃ and BaTiO₃, were missed by 0.4 to 0.6 J/m², and leave those figures nearly as they are. Only 16 of the listed crystals were compared, so the rest are unchecked, as are films of Sb, Bi and compounds.", "properties": {"work of adhesion": {"bar": "missed, with an error in a change of 0.73 J/m² where at most 0.45 was allowed, and 73% of signs right where 80% were needed", "least_change_taken_as_resolved": "0.8 J/m²"}}, "failed": {"a work of adhesion's change between two substrates": "an error in a change of 0.68 J/m², against a bar of 0.45 and 0.60 for predicting no change"}}, "work_of_adhesion_J_per_m2": 1.19, "work_to_part_J_per_m2": 1.19, "work_to_part_before_sides_relax_J_per_m2": 1.47, "work_to_part_by_PET_MAD_J_per_m2": 0.91, "given_back_as_sides_relax_J_per_m2": {"film": 0.15, "ceramic": 0.14}, "contact_angle_degrees": 114, "metal_surface_energy_J_per_m2": 2.02, "ceramic_surface_energy_mean_of_both_faces_J_per_m2": 2.01, "first_layer_above_highest_ceramic_atom_angstrom": 2.17, "first_layer_to_nearest_ceramic_atom": {"Cu–Hf": {"least_angstrom": 2.56, "mean_angstrom": 3.0, "film_atoms": 9, "film_atoms_near_the_least": 4, "near_means_within_angstrom": 0.35}, "Cu–O": {"least_angstrom": 2.12, "mean_angstrom": 2.62, "film_atoms": 9, "film_atoms_near_the_least": 4, "near_means_within_angstrom": 0.35}, "Cu–Si": {"least_angstrom": 3.04, "mean_angstrom": 3.69, "film_atoms": 9, "film_atoms_near_the_least": 4, "near_means_within_angstrom": 0.35}}, "in_the_top_angstrom_of_a_cell_of_the_bare_face": "4 O, 1 Hf and 1 Si", "area_angstrom2": 58.3, "film_principal_strains": [0.0419, -0.0202], "angle_as_laid_between_film_shortest_in_plane_bond_and_face_shortest_repeat_degrees": 28.1, "k_mesh": [5, 3, 1], "electron_barrier_with_HSE06_edges_eV": 3.51, "ceramic_HSE06_gap_on_its_mesh_eV": 7.3, "barrier_range_over_the_middle_atoms_eV": 0.78, "barrier_definition": "The bulk's HSE06 conduction edge, lined up on the electrostatic potential at the slab's middle atoms, less the slab's r²SCAN+rVV10 Fermi level. The range is the span of those atoms' line-ups. That span is between single sites of a thin, relaxed slab, and isn't the mean's error. In 173 test designs the innermost atoms alone moved the mean by at most about 0.25 eV.", "bulk_HSE06_and_r2SCAN_edges_seconds_on_16_CPUs": 36, "structure_relaxed_by_PET_MAD": {"cell_angstrom": [[5.518, 0.0, 0.0], [2.295, 10.556, 0.0], [0.0, 0.0, 25.784]], "elements": ["Hf", "Hf", "O", "O", "O", "O", "O", "O", "O", "O", "Si", "Si", "Si", "Si", "O", "O", "O", "O", "O", "O", "O", "O", "Hf", "Hf", "Hf", "Hf", "O", "O", "O", "O", "O", "O", "O", "O", "Si", "Si", "Si", "Si", "O", "O", "O", "O", "O", "O", "O", "O", "Hf", "Hf", "Cu", "Cu", "Cu", "Cu", "Cu", "Cu", "Cu", "Cu", "Cu", "Cu", "Cu", "Cu", "Cu", "Cu", "Cu", "Cu", "Cu", "Cu", "Cu", "Cu", "Cu", "Cu", "Cu", "Cu", "Cu", "Cu", "Cu", "Cu", "Cu", "Cu", "Cu", "Cu", "Cu", "Cu", "Cu", "Cu"], "positions_angstrom": [[0.787, 1.461, 5.626], [4.694, 6.739, 5.626], [1.772, 3.197, 5.501], [5.679, 8.475, 5.501], [3.321, 5.29, 5.5], [4.933, 0.012, 5.5], [4.683, 2.662, 5.895], [3.071, 7.94, 5.895], [2.343, 0.309, 6.289], [6.25, 5.587, 6.289], [2.073, 4.594, 6.246], [5.98, 9.872, 6.246], [4.738, 2.62, 7.476], [3.127, 7.898, 7.476], [0.556, 1.631, 7.64], [4.463, 6.909, 7.64], [2.191, 4.507, 7.919], [6.098, 9.785, 7.919], [3.47, 2.039, 8.279], [1.858, 7.317, 8.279], [4.924, 4.003, 8.279], [3.313, 9.281, 8.279], [2.064, 0.515, 8.593], [5.97, 5.793, 8.593], [3.151, 3.803, 9.633], [7.052, 9.074, 9.632], [0.301, 0.285, 10.004], [4.216, 5.585, 10.037], [1.777, 2.245, 10.032], [5.685, 7.535, 10.049], [1.416, 5.053, 10.343], [5.336, 10.327, 10.344], [4.681, 2.697, 10.628], [3.056, 7.964, 10.686], [0.459, 1.688, 10.786], [4.383, 6.984, 10.836], [1.579, 4.954, 11.978], [5.434, 10.283, 11.992], [2.925, 4.027, 11.933], [6.749, 9.299, 12.047], [0.48, 1.595, 12.384], [4.457, 6.955, 12.45], [5.904, 4.242, 12.809], [4.161, 9.668, 12.787], [3.35, 1.152, 12.72], [1.802, 6.348, 12.767], [4.403, 2.861, 12.7], [2.762, 8.169, 12.758], [7.342, 5.946, 14.836], [8.411, 8.132, 15.329], [9.538, 10.32, 14.807], [10.669, 12.764, 14.976], [11.71, 15.076, 15.035], [10.46, 6.892, 14.727], [11.814, 9.225, 15.025], [7.389, 11.63, 14.957], [8.512, 14.095, 14.843], [5.649, 5.201, 16.642], [6.657, 7.439, 16.728], [7.901, 9.965, 16.751], [9.013, 12.227, 16.666], [10.077, 14.552, 16.702], [8.968, 6.295, 16.733], [10.14, 8.729, 16.756], [11.176, 11.028, 16.674], [12.358, 13.385, 16.681], [7.292, 5.766, 18.504], [8.415, 8.112, 18.504], [9.538, 10.458, 18.504], [10.662, 12.803, 18.504], [11.785, 15.149, 18.504], [10.613, 6.939, 18.504], [11.736, 9.285, 18.504], [7.341, 11.631, 18.504], [8.464, 13.976, 18.504], [5.632, 5.18, 20.284], [6.755, 7.526, 20.284], [7.878, 9.871, 20.284], [9.001, 12.217, 20.284], [10.124, 14.563, 20.284], [8.952, 6.353, 20.284], [10.076, 8.698, 20.284], [11.199, 11.044, 20.284], [12.322, 13.39, 20.284]]}, "structure_relaxed_by_DFT": {"cell_angstrom": [[5.518, 0.0, 0.0], [2.295, 10.556, 0.0], [0.0, 0.0, 25.784]], "elements": ["Hf", "Hf", "O", "O", "O", "O", "O", "O", "O", "O", "Si", "Si", "Si", "Si", "O", "O", "O", "O", "O", "O", "O", "O", "Hf", "Hf", "Hf", "Hf", "O", "O", "O", "O", "O", "O", "O", "O", "Si", "Si", "Si", "Si", "O", "O", "O", "O", "O", "O", "O", "O", "Hf", "Hf", "Cu", "Cu", "Cu", "Cu", "Cu", "Cu", "Cu", "Cu", "Cu", "Cu", "Cu", "Cu", "Cu", "Cu", "Cu", "Cu", "Cu", "Cu", "Cu", "Cu", "Cu", "Cu", "Cu", "Cu", "Cu", "Cu", "Cu", "Cu", "Cu", "Cu", "Cu", "Cu", "Cu", "Cu", "Cu", "Cu"], "positions_angstrom": [[0.787, 1.461, 5.626], [4.694, 6.739, 5.626], [1.772, 3.197, 5.501], [5.679, 8.475, 5.501], [3.321, 5.29, 5.5], [4.933, 0.012, 5.5], [4.683, 2.662, 5.895], [3.071, 7.94, 5.895], [2.343, 0.309, 6.289], [6.25, 5.587, 6.289], [2.073, 4.594, 6.246], [5.98, 9.872, 6.246], [4.738, 2.62, 7.476], [3.127, 7.898, 7.476], [0.556, 1.631, 7.64], [4.463, 6.909, 7.64], [2.191, 4.507, 7.919], [6.098, 9.785, 7.919], [3.47, 2.039, 8.279], [1.858, 7.317, 8.279], [4.924, 4.003, 8.279], [3.313, 9.281, 8.279], [2.064, 0.515, 8.593], [5.97, 5.793, 8.593], [3.158, 3.796, 9.648], [7.056, 9.07, 9.646], [0.298, 0.29, 9.986], [4.214, 5.588, 10.014], [1.773, 2.243, 10.016], [5.676, 7.536, 10.024], [1.412, 5.062, 10.333], [5.328, 10.322, 10.328], [4.683, 2.698, 10.611], [3.049, 7.96, 10.663], [0.456, 1.69, 10.782], [4.376, 6.986, 10.818], [1.583, 4.949, 11.97], [5.439, 10.276, 11.979], [2.931, 4.02, 11.897], [6.757, 9.288, 12.008], [0.476, 1.588, 12.375], [4.454, 6.958, 12.427], [5.908, 4.231, 12.784], [4.17, 9.655, 12.772], [3.356, 1.152, 12.68], [1.817, 6.339, 12.759], [4.404, 2.855, 12.711], [2.772, 8.162, 12.758], [7.34, 5.934, 14.835], [8.399, 8.139, 15.316], [9.528, 10.33, 14.813], [10.662, 12.781, 14.972], [11.708, 15.087, 15.019], [10.48, 6.92, 14.803], [11.815, 9.245, 15.03], [7.376, 11.635, 14.948], [8.506, 14.088, 14.849], [5.642, 5.202, 16.632], [6.663, 7.446, 16.719], [7.899, 9.969, 16.736], [9.011, 12.228, 16.646], [10.075, 14.565, 16.683], [8.96, 6.301, 16.718], [10.13, 8.73, 16.739], [11.168, 11.034, 16.659], [12.354, 13.387, 16.665], [7.288, 5.769, 18.467], [8.411, 8.115, 18.467], [9.535, 10.46, 18.467], [10.658, 12.806, 18.467], [11.781, 15.152, 18.467], [10.609, 6.942, 18.467], [11.732, 9.287, 18.467], [7.337, 11.633, 18.467], [8.46, 13.979, 18.467], [5.628, 5.182, 20.248], [6.751, 7.528, 20.248], [7.874, 9.874, 20.248], [8.997, 12.22, 20.248], [10.121, 14.565, 20.248], [8.948, 6.355, 20.248], [10.072, 8.701, 20.248], [11.195, 11.047, 20.248], [12.318, 13.392, 20.248]]}, "run_times": ["search of a film's placings with PET-MAD (84 atoms): 132 s on 16 vCPUs (AMD EPYC).", "r²SCAN+rVV10 relaxation of a slab, 5 runs (36 to 84 atoms): 28 to 446 s each on 16 vCPUs (AMD EPYC, Intel Xeon).", "r²SCAN+rVV10 levels of a slab (84 atoms): 69 s on 16 vCPUs (AMD EPYC)."]}